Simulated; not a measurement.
{"formula": "Y2MnCo2", "space_group": "Immm", "property": "magnetic ordering temperature, exchange couplings and magnons", "method": {"name": "r²SCAN linear response, with a classical Monte Carlo", "program": "The DFT code and UppASD 6.0.2"}, "notes": ["These values belong to the calculated collinear order, which may well not be the real one, and another order would have others.", "The spins are turned slightly, with all the electrons free to relax, and the energy is mapped on E = −Σ J e·e over pairs of unit vectors, so a positive J favours parallel spins.", "The model leaves out anisotropy, which can hold a collinear order against a small gain.", "The Curie–Weiss temperature is much rougher than an ordering temperature, and can have the wrong sign where couplings compete.", "A coupling's neighbours are the number of such pairs that an atom of its first site has, on average.", "The remaining notes are on the crystal's structure and ground state.", "r²SCAN puts the magnetic metals Cr, Fe and Co too low in energy beside many of their compounds, so one that has been made can seem unstable, most of all where that element is among its competing phases.", "r²SCAN can give a metal moments that are too large, or that the real one lacks, and can choose the wrong order."], "caution": "Some of these results are doubtful; see the notes after them.", "values": {"neel_temperature_K": 318, "mean_field_temperature_K": 734, "curie_weiss_temperature_K": 6.5, "model_keeps_the_order": false, "magnon_bandwidth_meV": null, "mean_spins_with_what_they_induce_μB": {"Mn": 3.5, "Co": 0.69}, "chief_couplings": [{"pair": "Co–Co", "distance_Å": 2.3, "neighbours": 1, "spins": "parallel", "J_meV": 112.0}, {"pair": "Co–Co", "distance_Å": 3.16, "neighbours": 1, "spins": "parallel", "J_meV": -7.3}, {"pair": "Co–Co", "distance_Å": 4.03, "neighbours": 2, "spins": "parallel", "J_meV": -7.1}, {"pair": "Mn–Co", "distance_Å": 2.56, "neighbours": 4, "spins": "parallel", "J_meV": 50.9}, {"pair": "Mn–Co", "distance_Å": 4.37, "neighbours": 4, "spins": "parallel", "J_meV": -10.0}, {"pair": "Mn–Co", "distance_Å": 4.43, "neighbours": 4, "spins": "opposed", "J_meV": 4.5}, {"pair": "Mn–Mn", "distance_Å": 4.03, "neighbours": 2, "spins": "parallel", "J_meV": -14.1}, {"pair": "Mn–Mn", "distance_Å": 6.78, "neighbours": 4, "spins": "parallel", "J_meV": -8.5}]}, "structure": {"cell": {"a": 4.026, "b": 5.46, "c": 8.566}, "sites": [["Y", "4i", 0, 0, 0.2945], ["Mn", "2b", 0, 0.5, 0.5], ["Co", "4g", 0, 0.2894, 0]], "relaxed_in": "r²SCAN", "starting_structure": "a calculated one from the Alexandria database"}, "ground_state": {"method": "r²SCAN", "program": "dft", "energy_above_hull_meV_per_atom": 57, "magnetic_order": "antiferromagnetic"}, "notes_on_the_results": {"notes": ["In this calculation it is a metal.", "All of one atom's couplings add up to: Mn +152, Co +204 meV. In such a sum each counts as positive where it favours this order. The model fades them out between 12 and 24 Å, and each sum is of the faded ones, though the chief couplings are given whole. In the model, parallel spins lie 26 meV per spin above this order, with the structure held.", "Cooled in UppASD, the model ends in a spiral or canted state, 0.79 meV per spin below this order. That gain is 0.8% of the cooled state's energy. In that state the Co–Co pairs at 2.30 Å that are parallel in this order have a mean cosine of +0.92, and the Mn–Co pairs at 4.37 Å that are parallel in this order have a mean cosine of +0.80.", "In a classical Monte Carlo (UppASD) the cooled state orders at 318 K, against 734 K in mean field. That state isn't the collinear order that was calculated, but is nearly level with it and has no net moment either, so its temperatures are taken for the crystal's. Pairs with the small moments of Co carry 88% of the couplings. Such moments change their size as they turn, which the model leaves out, so the temperatures are rough. Couplings that oppose this order cancel 39% of those that favour it. The Monte Carlo's figure is sensitive to errors in that share.", "The response is on a k-mesh of 432 points, with a smearing of 0.1 eV.", "A metal's distant couplings converge slowly. In our test on 142 metals of up to 16 atoms, by the force theorem, a k-mesh 1.5 times as fine, with the couplings faded out by 36 Å, changed the mean-field temperature by a median 1%. It changed those stiffnesses and magnon speeds that we would give as values by a median 3%, and one in ten by over 14%, and it reversed the order's stability against small turns in 9 of the metals."]}, "run_times": {"this_property": ["r²SCAN single point (10 atoms, 80 k-points, spin-polarised, light settings): 14 s on 4 vCPUs (AMD EPYC).", "r²SCAN single point with exchange couplings (10 atoms, 432 k-points, spin-polarised): 8.3 min on 8 vCPUs (Intel Xeon).", "UppASD, classical Heisenberg Monte Carlo temperature scan with the model's ground state (6 spins and 5,578 couplings per cell, supercells of some thousands of spins): 9.1 min on 4 vCPUs (Intel Xeon).", "Together these used 1.7 vCPU-hours."]}}